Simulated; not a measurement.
{"formula": "Zr6Rh7Ga16", "space_group": "Fm-3m", "property": "phonon-limited electrical resistivity", "method": {"name": "An attempt at harmonic phonons and their coupling to the electrons by linear response in r²SCAN, without spin–orbit coupling", "program": "dft", "known_error": "In our tests, several metals that have been made had an imaginary phonon in PBEsol, and of the 48 that didn't, three had one in r²SCAN."}, "structure": {"cell": {"a": 12.305}, "sites": [["Zr", "24e", 0.3028, 0, 0], ["Rh", "4a", 0, 0, 0], ["Rh", "24d", 0, 0.25, 0.25], ["Ga", "32f", 0.123, 0.123, 0.123], ["Ga", "32f", 0.3445, 0.3445, 0.3445]], "relaxed_in": "r²SCAN", "starting_structure": "a calculated one from the Materials Project"}, "values": {"resistivity_300K_microohm_cm": null}, "ground_state": {"method": "r²SCAN", "program": "dft", "energy_above_hull_meV_per_atom": 40, "magnetic_order": "none"}, "notes_on_the_results": {"notes": ["No value is given. In r²SCAN it has an imaginary harmonic phonon, of 5.6i meV at q = (1, 0, 0) in the reciprocal axes of the cell that is given. The crystal may distort, or be held by its atoms' own motion, or the functional may be wrong. In that phonon, Zr has 68% of the atoms' mean square displacement and Ga 23%. Of the mean square motion between Zr and its nearest neighbours (Ga), nearly all is across the bonds."]}, "run_times": {"this_property": ["r²SCAN single point (29 atoms, 3×3×3 k-mesh): 15 s on 4 vCPUs (AMD EPYC).", "r²SCAN single point (29 atoms, 6×6×6 k-mesh): 11 s on 16 vCPUs (AMD EPYC).", "r²SCAN relaxation (29 atoms, 5×5×5 k-mesh, 3 steps): 12 s on 16 vCPUs (AMD EPYC).", "r²SCAN DFPT electron–phonon coupling with its ground state, Boltzmann resistivity and Eliashberg equations, stopped early after an imaginary phonon (29 atoms, 108 k-points, 4-point q-mesh): 5.8 min on 60 vCPUs (Intel Xeon).", "Together these used 5.9 vCPU-hours."]}}